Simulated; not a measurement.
{"formula": "YInSe3", "space_group": "R3m", "property": "band gap under pressure", "method": {"name": "r²SCAN+rVV10, from cells of slightly less and more volume with the shape and atoms relaxed, at 0 K", "program": "dft", "known_error": "In our tests of r²SCAN on nine mostly stiff crystals without moments, the gap's dE/d ln V was on average 1.0 eV from the measured one and its dE/dP 7 meV per GPa, though a soft crystal's error per GPa can be many times that."}, "notes": ["Its molecules, chains or layers are only weakly bound to one another, so the modulus, and any slope per GPa, is rough."], "caution": "The crystal's structure or ground state is in some doubt; see the notes after the results.", "structure": {"cell": {"a": 4.138, "c": 28.933}, "sites": [["Y", "3a", 0, 0, 0], ["In", "3a", 0, 0, 0.1876], ["Se", "3a", 0, 0, 0.2752], ["Se", "3a", 0, 0, 0.4822], ["Se", "3a", 0, 0, 0.7157]], "relaxed_in": "r²SCAN+rVV10", "starting_structure": "a calculated one from the Open Quantum Materials Database"}, "values": {"gap_slope_with_pressure_meV_per_GPa": 113, "gap_slope_with_log_volume_eV": -3.88, "least_direct_gap_slope_with_log_volume_eV": -3.88, "hydrostatic_bulk_modulus_GPa": 34.4}, "ground_state": {"method": "r²SCAN+rVV10", "program": "dft", "energy_above_hull_meV_per_atom": 26, "band_gap_eV": 1.07, "magnetic_order": "none"}, "notes_on_the_results": {"notes": ["With 2% less and more volume (steps of 0.02 in ln V), and the shape and atoms relaxed, the pressure changes by +0.76 and −0.62 GPa, which is a bulk modulus of 34.4 GPa. Each 1% of volume changes a by 0.22% and c by 0.55%.", "The r²SCAN+rVV10 gap changes by +80 meV when squeezed and by −75 meV when stretched, so dE/d ln V is −3.88 eV and dE/dP is 112.8 meV per GPa.", "The gap stays direct, so the least direct gap has nearly the same slope.", "The remaining notes are on the crystal's structure and ground state.", "At its size, the gap in r²SCAN+rVV10 is typically 20 to 40% too narrow, by our tests, and can be under half the real one."]}, "run_times": {"this_property": ["r²SCAN+rVV10 relaxation in a fixed cell, 7 runs (5 atoms, 338 k-points): from 8 s (1 step) to 13 s (5 steps) on 16 vCPUs (AMD EPYC), summing to 69 s.", "r²SCAN+rVV10 single point with band energies, 3 runs (5 atoms): from 7 s (100 k-points, bands at 30 k-points) to 10 s (200 k-points, bands at 34 k-points) on 4 vCPUs (AMD EPYC), summing to 25 s.", "Together these used 20 vCPU-minutes."]}}